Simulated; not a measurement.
{"formula": "Ba2CaSeO6", "space_group": "Fm-3m", "property": "lattice thermal conductivity", "of": {"temperature_K": 600}, "method": {"name": "the phonons' Boltzmann equation with three-phonon, four-phonon and isotope scattering, and wave-like tunnelling between branches, on forces from r²SCAN", "program": "The DFT code, phono3py 4.13 and FourPhonon 1.3, with our own scripts for the force constants", "known_error": "In our test of r²SCAN near 300 K on 44 crystals that are bonded in three dimensions, it lay typically 13% above single crystals' measured values and 50% above polycrystals', and one in ten was off by a factor of 2."}, "notes": ["The crystal is taken as perfectly ordered, and any mixing of its elements on one kind of site, as in a solid solution, would usually lower the conductivity, and greatly if their masses differ widely.", "The conductivity is a mean over directions, for the perfect lattice as it is at 0 K, whether or not that survives to this temperature.", "The force constants were fitted to the forces in 52 randomly displaced supercells, with Born charges found by perturbation theory with r²SCAN.", "The strongest bonds set the cubic forces' share, which says little of a loosely held atom.", "The carriers' medians are weighted by the heat that each mode carries, and that of the free path needn't be the product of the other two. These medians follow whichever modes still carry the heat, so more scattering can raise them.", "Branches are counted from the lowest at each wavevector.", "The phonons' mesh has 729 wavevectors, and a listed mode's share of the heat is that of all its equivalent wavevectors together. The modes nearest Γ also stand for the longer waves that the mesh misses, so their shares, and those of the lowest frequencies, depend on the mesh. The four-phonon rates are sampled at random, so the lifetime and share of a mode that is scattered mostly that way can be far off.", "Tunnelling between branches is in the conductivity, and is left out of the shares of the heat and of the medians.", "Wavevectors q are in the reciprocal axes of the conventional cell.", "The remaining notes are on the crystal's structure and ground state.", "The gap in r²SCAN is typically 20 to 30% too narrow, by our tests."], "values": {"conductivity_W_per_m_K": 3.4, "isotopically_pure_conductivity_W_per_m_K": 3.4, "conductivity_in_100_nm_grains_W_per_m_K": 2.7, "frequency_below_which_heat_is_carried_in_100_nm_grains_cm-1": {"50%": 83, "90%": 290}, "percent_of_heat_by_the_lowest_three_branches_in_100_nm_grains": 62, "lattice_thermal_diffusivity_mm2_per_s": 1.2, "isochoric_heat_capacity_MJ_per_m3_K": 2.81, "heat_carriers": {"median_free_path_nm": 21, "median_speed_km_per_s": 2.9, "median_lifetime_ps": 5.7, "percent_of_heat_capacity_that_carries_half_the_heat": 0.81}, "frequency_below_which_heat_is_carried_cm-1": {"50%": 72, "90%": 192}, "percent_of_heat_by_frequency_cm-1": {"0 to 50": 28, "50 to 100": 40, "100 to 150": 13, "150 to 200": 10, "200 to 250": 0, "250 to 300": 2, "300 to 350": 2, "350 to 400": 0, "400 to 450": 0, "450 to 500": 4, "over 500": 2}, "percent_of_heat_by_branch": {"1": 19, "2": 22, "3": 28, "4": 2, "5": 1, "6": 7, "7 to 30": 20}, "modes_that_carry_the_most_heat": [{"branch": 3, "at": "q = (1/9, 1/9, 1/9)", "equivalent_wavevectors": 8, "frequency_cm-1": 47, "speed_km_per_s": 5.7, "lifetime_ps": 15, "percent_of_heat": 9.5}, {"branch": 3, "at": "q = (2/9, 0, 0)", "equivalent_wavevectors": 6, "frequency_cm-1": 54, "speed_km_per_s": 5.6, "lifetime_ps": 15, "percent_of_heat": 6.3}, {"branch": 2, "at": "q = (1/9, 1/9, 1/9)", "equivalent_wavevectors": 8, "frequency_cm-1": 28, "speed_km_per_s": 3.4, "lifetime_ps": 20, "percent_of_heat": 4.4}, {"branch": 1, "at": "q = (1/9, 1/9, 1/9)", "equivalent_wavevectors": 8, "frequency_cm-1": 28, "speed_km_per_s": 3.4, "lifetime_ps": 20, "percent_of_heat": 4.4}, {"branch": 3, "at": "q = (1/3, 1/9, 1/9)", "equivalent_wavevectors": 24, "frequency_cm-1": 84, "speed_km_per_s": 4.5, "lifetime_ps": 4.8, "percent_of_heat": 4.0}, {"branch": 2, "at": "q = (2/9, 2/9, 0)", "equivalent_wavevectors": 12, "frequency_cm-1": 44, "speed_km_per_s": 3.1, "lifetime_ps": 18, "percent_of_heat": 3.8}, {"branch": 2, "at": "q = (1/3, 1/9, 1/9)", "equivalent_wavevectors": 24, "frequency_cm-1": 50, "speed_km_per_s": 3.0, "lifetime_ps": 10, "percent_of_heat": 3.7}, {"branch": 1, "at": "q = (1/3, 1/9, 1/9)", "equivalent_wavevectors": 24, "frequency_cm-1": 50, "speed_km_per_s": 3.0, "lifetime_ps": 8.6, "percent_of_heat": 3.2}], "heat_capacity_weighted_anharmonic_linewidth_percent_of_frequency": 2.9, "cubic_forces_at_classical_thermal_displacements_percent_of_harmonic": 17, "four_phonon_percent_of_heat_carrying_phonons_scattering": 17, "tunnelling_percent_of_conductivity": 7}, "structure": {"cell": {"a": 8.203}, "sites": [["Ba", "8c", 0.25, 0.25, 0.25], ["Ca", "4a", 0, 0, 0], ["Se", "4b", 0.5, 0.5, 0.5], ["O", "24e", 0.2785, 0, 0]], "relaxed_in": "r²SCAN", "starting_structure": "a calculated one from the Materials Project"}, "ground_state": {"method": "r²SCAN", "program": "dft", "energy_above_hull_meV_per_atom": 0, "magnetic_order": "none"}, "notes_on_the_results": {"notes": ["The conductivity would be 31% higher without four-phonon scattering, and 2% lower in the relaxation-time approximation.", "Our own correction for the longest sound waves, which phono3py's mesh samples poorly, gives 14% of the conductivity.", "The grains' walls are taken to scatter every phonon. The conductivity in grains includes 0.23 W/(m K) of tunnelling, which was calculated again with the walls' scattering added to the modes' widths.", "Tunnelling isn't calculated again for the mean values without four-phonon scattering and with one isotope of each element, but is held at 0.23 W/(m K).", "By the fitted force constants, the lowest optical mode at Γ is 119 cm⁻¹, with 100% of its kinetic energy on Ba; and the lowest mode of the waves that double the cell, at X, is 91 cm⁻¹, moving the atoms mostly along the wavevector, with 100% of its kinetic energy on Ba. A mode can be low because its atoms are heavy, so these shares needn't show which atom is held most loosely.", "A separate calculation of its harmonic spectrum, by frozen waves, found no imaginary mode at its own wavevectors."]}, "run_times": {"this_property": ["Drawing of randomly displaced supercells: 1 s on 4 vCPUs (AMD EPYC).", "r²SCAN single point, 34 runs: from 13 s (30 atoms, 9 k-points) to 26 s (40 atoms, 12 k-points) on 4 vCPUs (AMD EPYC), summing to 11 min.", "r²SCAN single point, 22 runs (50 atoms): from 5 s (9 k-points) to 10 s (2×2×2 k-mesh) on 16 vCPUs (AMD EPYC), summing to 2.9 min.", "r²SCAN DFPT permittivity and Born charges with their ground state (10 atoms, 4×4×4 k-mesh, further k-points of its own for the field's response): 17 s on 4 vCPUs (AMD EPYC).", "phono3py and FourPhonon, phonon Boltzmann transport with three-phonon scattering and randomly sampled four-phonon processes, after a fit of force constants to given forces (10 atoms, 729 three-phonon q-points): 58 s on 16 vCPUs (AMD EPYC).", "Together these used 1.8 vCPU-hours."]}}